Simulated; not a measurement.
{"formula": "CaO2", "space_group": "C2/c", "property": "point defect", "of": {"defect": "Cl on O's site"}, "method": {"name": "r²SCAN supercell at one k-point, searched from several starting structures in PBEsol, corrected for its size, and set against HSE06's band edges", "program": "VASP 6.6.1, with our DFT code for the band edges and the permittivity, and pydefect 0.10.1 for the correction"}, "notes": ["Charges from +1 to −1 were calculated, in a supercell of 72 atoms whose images lie 10.6 Å apart. There, at one mean-value k-point, away from Γ, VASP relaxed eleven defect structures with PBEsol, and then, with r²SCAN, the best at each charge that the defect held. A relaxation stops, often at its first step in the second functional, once it is predicted to gain under 4 meV more in the first or 8 meV in the second, and that gain is counted. One that runs out of steps may have up to 50 meV left. The size correction (after Kumagai and Oba) uses a static permittivity of 7.7 to 9.2 by axis.", "The remaining notes are on the crystal's structure and ground state.", "The gap in r²SCAN is typically 20 to 30% too narrow, by our tests."], "caution": "Some of these results are doubtful; see the notes after them.", "values": {"host_band_gap_eV": 5.17, "stable_charges": [1, 0, -1], "transition_levels": [{"charges": "+1/0", "above_valence_band_eV": 1.27, "below_conduction_band_eV": 3.9}, {"charges": "0/-1", "above_valence_band_eV": 1.82, "below_conduction_band_eV": 3.35}], "formation_energy_with_fermi_level_at_valence_band_top_eV": {"+1": 1.74, "0": 3.01, "-1": 4.83}, "formation_energy_with_fermi_level_in_mid_gap_eV": 2.24, "growth_for_these_energies": {"chemical_potentials_from_elements_at_0_K_eV": {"Cl": -1.2, "O": -0.03}, "in_equilibrium_with": ["Cl₂ gas at 1000 K and 1 bar", "solid CaO from the Materials Project"]}, "unpaired_electrons": {"+1": 0, "0": 1, "-1": 0}, "capture_of_a_carrier": {"charge_before": 0, "captures": "electron", "zero_phonon_line_eV": 3.35, "relaxation_energy_eV": 1.91, "mean_phonon_energy_meV": 35, "huang_rhys_factor": 54.4, "classical_barrier_to_nonradiative_capture_eV": 0.28, "emission_peak_if_radiative_eV": 1.45, "emission_width_at_300_K_eV": 0.79}}, "structure": {"cell": {"a": 6.768, "b": 3.636, "c": 6.995, "beta": 118.15}, "sites": [["Ca", "4e", 0, 0.1422, 0.25], ["O", "8f", 0.2434, 0.1434, 0.0879]], "relaxed_in": "r²SCAN", "starting_structure": "a calculated one from the Open Quantum Materials Database"}, "ground_state": {"method": "r²SCAN", "program": "our DFT code", "energy_above_hull_meV_per_atom": 0, "magnetic_order": "none"}, "notes_on_the_results": {"notes": ["Aligned by the mean electrostatic potential, HSE06's valence-band top lies 0.82 eV below r²SCAN's, and its conduction-band bottom 0.77 eV above r²SCAN's, whose gap is 3.57 eV with the supercell's settings. Unless it is said below, a deep level stays put while those edges move, so its depth changes by that edge's shift.", "At a charge of +1, it has 1 O at 1.67 Å, where O had 1 O at 1.49 Å. At a charge of 0, with one unpaired electron and 68% of the atoms' spin on one O, it has 1 O at 2.24 Å and 4 Ca at 2.50 to 2.62 Å, where O had 1 O at 1.49 Å and 4 Ca at 2.40 Å. At a charge of −1, it has 4 Ca at 2.43 to 2.85 Å and 4 O at 2.84 to 2.93 Å, where O had 3 O at 1.49 to 2.88 Å and 4 Ca at 2.40 Å, and lies 1.2 Å off the site, and one O atom has moved 1.5 Å away from the defect's site.", "By these energies the crystal can't form from O₂ at 1000 K and 1 bar (−1.10 eV for O), so the growth that needs the least of that gas is taken, whether or not it is the best.", "At a charge of 0 the defect can capture an electron from the conduction-band bottom, which frees 3.35 eV. The atoms then move, by 9.8 amu^½ Å in mass-weighted distance, and give 1.91 eV to phonons, so the emission peaks at 1.45 eV. Of that relaxation, 0.42 eV is the correction for the cell's size, mostly for the ions' polarisation beyond it. The motion and its forces are only those within the cell. By the forces that set off that motion, the phonons' mean energy is 35 meV, and so the Huang–Rhys factor is 54. That makes the band 0.61 eV wide at half its height in the cold, and 0.79 eV at 300 K. The two states' parabolas cross 0.28 eV up, which is the classical barrier to capture without light. Any error in HSE06's gap passes into these energies. Stiff modes rule the phonons' mean energy, so the Huang–Rhys factor is a lower bound. The electron is taken from its band's edge, though by this method it first traps itself in this crystal, by 2.43 eV, which would lower the zero-phonon line by as much. In our tests in GaN, this method's emission peaks were 0.15 to 0.9 eV too low.", "With the Fermi level less than 0.34 eV below the conduction-band bottom its energy is below zero, so it would form until it had pushed the Fermi level back.", "Only the nearest neighbours are listed, so longer bonds may be left out. HSE06 often makes so wide a gap too narrow, by a few tenths of an eV or, in the widest, by over 2 eV, so levels may lie further from one edge or both than is given, and one just inside the true gap may be missed. The edges' error also passes into the formation energies of charged states, and of those with a shallow or localised carrier.", "Another form of this crystal is 4 meV per atom lower, so this one may be unstable to a distortion that this supercell can't hold."], "on_the_method": {"known_error": "Twenty donors' levels were 0.15 eV from measured ones on average, but the seven deeper than 0.1 eV were 0.4 off and the worst 1.4; formation energies were 0.5 eV off for Schottky and Frenkel pairs, nearly all in halides, and a like calculation of neutral oxygen vacancies was 0.8 eV off."}}, "run_times": {"this_property": ["Our DFT code, r²SCAN single point (6 atoms, 128 k-points): 6 s on 4 vCPUs (AMD EPYC).", "Our DFT code, HSE06 single point with band energies (6 atoms, 64 k-points, bands at 2 k-points): 16 s on 16 vCPUs (AMD EPYC).", "Our DFT code, r²SCAN single point with band energies (6 atoms, 256 k-points, bands at 4 k-points): 6 s on 4 vCPUs (AMD EPYC).", "Our DFT code, r²SCAN DFPT Γ-point phonons, permittivity and Born charges with their ground state (6 atoms, 128 k-points, further k-points of its own for the field's response): 12 s on 16 vCPUs (AMD EPYC).", "pydefect, finite-size charge corrections, 12 runs: 2 to 3 s each on 4 vCPUs, summing to 25 s.", "Its runs, timed or not, include those on the perfect crystal, and any on an element, but not those behind its hull of competing phases."]}}